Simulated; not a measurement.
{"formula": "NiMnFeS3", "space_group": "P2_1/m", "property": "lattice thermal conductivity", "of": {"temperature_K": 300}, "method": {"name": "the phonons' Boltzmann equation with three-phonon, four-phonon and isotope scattering but none by electrons or spins, and wave-like tunnelling between branches, on forces from r²SCAN+rVV10", "program": "The DFT code, phono3py 4.13 and FourPhonon 1.3, with our own scripts for the force constants", "known_error": "In our test on six metals, against the lattice's part in published calculations that have the electrons' scattering, three came within 15% and three were about 2 to 4 times too high, and four carbides and nitrides that we checked for their high values were 4 to 9 times too high."}, "notes": ["The crystal is taken as perfectly ordered, and any mixing of its elements on one kind of site, as in a solid solution, would usually lower the conductivity, and greatly if their masses differ widely.", "The conductivity is a mean over directions, for the perfect lattice as it is at 0 K, whether or not that survives to this temperature.", "The force constants were fitted to the forces in 58 randomly displaced supercells, without the long-range forces of Born charges, which need a gap.", "Across weak bonds the value is the least sure: in three layered crystals, other random supercells moved it by 11 to 24%, and the ratio of the best direction to the worst by up to 37%.", "The forces are those of the antiferromagnetic state that was calculated, at 0 K. Heat that the spins carry is left out, and so is their scattering of phonons. That scattering would lower the lattice's part, above all where the spins are disordered.", "The strongest bonds set the cubic forces' share, which says little of a loosely held atom.", "The carriers' medians are weighted by the heat that each mode carries, and that of the free path needn't be the product of the other two. These medians follow whichever modes still carry the heat, so more scattering can raise them.", "The carriers' speed along a direction is only its part that way, and the figures that name no direction are of the mean.", "Branches are counted from the lowest at each wavevector.", "The phonons' mesh has 675 wavevectors, and a listed mode's share of the heat is that of all its equivalent wavevectors together. The modes nearest Γ also stand for the longer waves that the mesh misses, so their shares, and those of the lowest frequencies, depend on the mesh.", "Tunnelling between branches is in the conductivity, and is left out of the shares of the heat and of the medians.", "An element's sites are numbered in the order in which the structure lists them.", "The heat capacity and the diffusivity too are the vibrations' alone.", "The supercells' electrons are smeared by 0.2 eV, which weakens any anomaly that comes from the Fermi surface.", "Wavevectors q are in the reciprocal axes of the conventional cell.", "The remaining notes are on the crystal's structure and ground state.", "r²SCAN+rVV10 can give a metal moments that are too large, or that the real one lacks, and can choose the wrong order."], "caution": "Some of these results are doubtful; see the notes after them.", "values": {"conductivity_W_per_m_K": 3.4, "conductivity_by_axis_W_per_m_K": {"a": 2.5, "b": 3.9, "c": 3.4}, "principal_conductivities_W_per_m_K": [1.5, 3.9, 4.9], "isotopically_pure_conductivity_W_per_m_K": 3.4, "conductivity_in_100_nm_grains_W_per_m_K": 2.3, "conductivity_by_axis_within_one_100_nm_grain_W_per_m_K": {"a": 1.4, "b": 3.0, "c": 2.0}, "frequency_below_which_heat_is_carried_in_100_nm_grains_cm-1": {"50%": 48, "90%": 116}, "percent_of_heat_by_the_lowest_three_branches_in_100_nm_grains": 68, "lattice_thermal_diffusivity_mm2_per_s": 1.6, "isochoric_heat_capacity_MJ_per_m3_K": 2.17, "heat_carriers": {"median_free_path_nm": 40, "median_speed_km_per_s": 2.3, "median_lifetime_ps": 16, "percent_of_heat_capacity_that_carries_half_the_heat": 0.75}, "heat_carriers_along_the_best_direction": {"median_speed_km_per_s": 2.5, "median_lifetime_ps": 22, "percent_of_heat_capacity_that_carries_half_the_heat": 0.27}, "heat_carriers_along_the_worst_direction": {"median_speed_km_per_s": 1.5, "median_lifetime_ps": 39, "percent_of_heat_capacity_that_carries_half_the_heat": 0.15}, "frequency_below_which_heat_is_carried_cm-1": {"50%": 38, "90%": 94}, "percent_of_heat_by_frequency_cm-1": {"0 to 20": 11, "20 to 40": 42, "40 to 60": 22, "60 to 80": 11, "80 to 100": 5, "100 to 120": 3, "120 to 140": 2, "over 140": 4}, "percent_of_heat_by_branch": {"1": 27, "2": 24, "3": 27, "4": 6, "5": 7, "6": 2, "7 to 36": 7}, "modes_that_carry_the_most_heat": [{"branch": 3, "at": "q = (1/9, 0, 0)", "equivalent_wavevectors": 2, "frequency_cm-1": 21, "speed_km_per_s": 4.5, "lifetime_ps": 110, "percent_of_heat": 6.2}, {"branch": 3, "at": "q = (0, 0, 1/5)", "equivalent_wavevectors": 2, "frequency_cm-1": 33, "speed_km_per_s": 4.8, "lifetime_ps": 48, "percent_of_heat": 4.4}, {"branch": 2, "at": "q = (1/9, 0, −1/5)", "equivalent_wavevectors": 2, "frequency_cm-1": 18, "speed_km_per_s": 3.1, "lifetime_ps": 74, "percent_of_heat": 2.3}, {"branch": 1, "at": "q = (1/9, 0, 0)", "equivalent_wavevectors": 2, "frequency_cm-1": 13, "speed_km_per_s": 2.3, "lifetime_ps": 110, "percent_of_heat": 1.7}, {"branch": 3, "at": "q = (1/9, 1/15, 0)", "equivalent_wavevectors": 4, "frequency_cm-1": 37, "speed_km_per_s": 4.6, "lifetime_ps": 14, "percent_of_heat": 1.7}, {"branch": 3, "at": "q = (1/9, 0, −1/5)", "equivalent_wavevectors": 2, "frequency_cm-1": 24, "speed_km_per_s": 2.6, "lifetime_ps": 65, "percent_of_heat": 1.5}, {"branch": 3, "at": "q = (0, 1/15, 0)", "equivalent_wavevectors": 2, "frequency_cm-1": 29, "speed_km_per_s": 4.5, "lifetime_ps": 22, "percent_of_heat": 1.4}, {"branch": 2, "at": "q = (1/9, 0, 0)", "equivalent_wavevectors": 2, "frequency_cm-1": 14, "speed_km_per_s": 2.9, "lifetime_ps": 58, "percent_of_heat": 1.4}], "heat_capacity_weighted_anharmonic_linewidth_percent_of_frequency": 3.4, "cubic_forces_at_classical_thermal_displacements_percent_of_harmonic": 23, "four_phonon_percent_of_heat_carrying_phonons_scattering": 7, "tunnelling_percent_of_conductivity": 5}, "structure": {"cell": {"a": 6.477, "b": 3.505, "c": 9.253, "beta": 98.34}, "sites": [["Ni", "2e", 0.0631, 0.25, 0.4192], ["Mn", "2e", 0.221, 0.25, 0.697], ["Fe", "2e", 0.617, 0.25, 0.0862], ["S", "2e", 0.5664, 0.25, 0.8388], ["S", "2e", 0.7353, 0.25, 0.497], ["S", "2e", 0.9483, 0.25, 0.179]], "relaxed_in": "r²SCAN+rVV10", "starting_structure": "a calculated one from the Open Quantum Materials Database"}, "ground_state": {"method": "r²SCAN+rVV10", "program": "dft", "energy_above_hull_meV_per_atom": 141, "magnetic_order": "antiferromagnetic"}, "notes_on_the_results": {"notes": ["The direction of the lowest principal value lies 32° from a.", "In r²SCAN+rVV10 the crystal has no gap, or one of under 0.1 eV. Heat that electrons carry, which is most of a good metal's, is left out, and so is their scattering of phonons. In our test, InAs, InSb and black phosphorus, whose calculated gaps are under 0.1 eV, came within 13% of their measured conductivities. Cu, TiC and θ-TaN came within 15% of the lattice's part in published calculations that have that scattering, but W was 4 times as high. Al was about 2 to 3.5 times as high as published even without it. TiN, HfN, TaC and NbC, which were checked for their high values, were 4 to 9 times as high as published lattice parts.", "The conductivity would be 7% higher without four-phonon scattering, and 1% lower in the relaxation-time approximation.", "Our own correction for the longest sound waves, which phono3py's mesh samples poorly, gives 14% of the conductivity.", "The grains' walls are taken to scatter every phonon. The conductivity in grains includes 0.16 W/(m K) of tunnelling, which was calculated again with the walls' scattering added to the modes' widths. The values by axis within one grain include tunnelling.", "Tunnelling isn't calculated again for the mean values without four-phonon scattering and with one isotope of each element, but is held at 0.16 W/(m K).", "By the fitted force constants, the lowest optical mode at Γ is 66 cm⁻¹, moving the atoms mostly along a, with 38% of its kinetic energy on Mn, 35% on S (15% on S3 and 15% on S1) and 23% on Fe; and the lowest mode of the waves that double the cell, at q = (1/2, 0, 1/2), is 29 cm⁻¹, moving the atoms mostly along b, with 35% of its kinetic energy on S (12% on S2 and 12% on S1), 23% on Ni, 22% on Fe and 21% on Mn. Under 40 cm⁻¹ the fit can be off by tens of cm⁻¹, and can hide a weak instability. A mode can be low because its atoms are heavy, so these shares needn't show which atom is held most loosely.", "In its harmonic spectrum, by frozen waves, a mode at Γ or on the zone's boundary is too soft, beside the calculation's noise, to be sure of its frequency or that it's real.", "The remaining notes are on the crystal's structure and ground state.", "Against the structure on which the magnetic orders were first compared, the lowest one's relaxation strains the crystal by up to 1.4% and shifts atoms by up to 0.11 Å.", "The ground state's bands, in r²SCAN+rVV10, touch or overlap only slightly, and that functional can close a real gap."]}, "run_times": {"this_property": ["Drawing of randomly displaced supercells: 2 s on 4 vCPUs (AMD EPYC).", "r²SCAN+rVV10 single point, 62 runs (spin-polarised): from 2.2 min (72 atoms, 28 k-points) to 16 min (120 atoms, 12 k-points) on 16 vCPUs, summing to 6.1 h.", "phono3py and FourPhonon, phonon Boltzmann transport with three-phonon scattering and randomly sampled four-phonon processes, after a fit of force constants to given forces (12 atoms, 675 three-phonon q-points): 4.1 min on 16 vCPUs (Intel Xeon).", "Together these used 99 vCPU-hours."]}}